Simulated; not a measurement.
{"formula": "Mn2AuSe4", "space_group": "Fd-3m", "property": "relaxed structure and formation energy", "method": {"name": "r²SCAN", "program": "dft", "known_error": "On magnetic metals in our tests, it missed measured formation enthalpies by 0.08 eV per atom and volumes by 2% on average. Its competing phases and elements may have used any of our builds. Put on one zero, their energies agreed within 0.13 meV per atom in nine of ten, but about one magnetic run in fifty ended in another state."}, "notes": ["A learned potential took the relaxation's first steps, and DFT finished it. No distortion of lower symmetry was looked for, except any that an order of spins or orbitals brings, so the crystal may be unstable against one.", "The values with spin–orbit coupling rest on a further run, with no atom moved and the spins started along c. All the others leave it out.", "The hull is built from a list of measured and predicted phases of these elements, in the same method. Most of those were relaxed by a learned potential and then loosely by DFT, which in a few left the potential's cell as it was.", "In our tests the cohesive energies of 22 transition metals missed by 0.4 eV per atom on average, and a compound carries its elements' errors in proportion.", "The states at the Fermi level are averaged over about 0.1 eV.", "Our list of phases has no other structure of this formula, so none was compared.", "Without a U, r²SCAN can turn an insulating sulfide or selenide with moments into a metal, as r²SCAN did GaV₄S₈ in our tests, though most such metals had no gap in HSE06 either.", "r²SCAN can give a metal moments that are too large, or that the real one lacks, and can choose the wrong order."], "caution": "Some of these results are doubtful; see the notes after them.", "values": {"formation_energy_eV_per_atom": -0.553, "energy_above_hull_meV_per_atom": 42, "cohesive_energy_eV_per_atom": 3.41, "band_gap_eV": 0.0, "states_at_fermi_level_per_eV_per_atom": 0.45, "unenhanced_sommerfeld_coefficient_mJ_per_K2_per_mol_of_atoms": 1.06, "density_g_per_cm3": 6.71, "volume_Å3_per_atom": 22.0, "magnetic_order": "ferromagnetic", "kind_of_order_is_decided_in_this_method": true, "net_moment_μB_per_formula_unit": 7.01, "formation_energy_with_spin_orbit_eV_per_atom": -0.551, "band_gap_with_spin_orbit_eV": 0.0, "states_at_fermi_level_with_spin_orbit_per_eV_per_atom": 0.46, "dimensions_of_bonding": 3, "is_polar": false, "nearest_neighbours_Å": {"Au–Se": 2.54, "Mn–Se": 2.56}, "neighbours": {"Au": "4 Se at 2.54 Å [AuSe₄ tetrahedron]", "Mn": "6 Se at 2.56 Å [MnSe₆ octahedron, angles 84 to 96°]", "Se": "1 Au at 2.54 Å and 3 Mn at 2.56 Å"}, "shortest_distances_of_other_pairs_Å": {"Mn–Mn": 3.79}, "lowest_mixture_of_other_formulas": [{"formula": "MnSe2", "space_group": "P-3m1", "share_of_atoms": 0.429, "formation_energy_eV_per_atom": -0.675, "structure_is_by_analogy": true}, {"formula": "AuSe", "space_group": "C2/m", "share_of_atoms": 0.286, "formation_energy_eV_per_atom": -0.132, "structure_is_from": "the Materials Project"}, {"formula": "MnSe", "space_group": "F-43m", "share_of_atoms": 0.286, "formation_energy_eV_per_atom": -0.94, "structure_is_from": "the Materials Project"}], "energy_above_that_mixture_meV_per_atom": 42}, "structure": {"origin_choice": 2, "cell": {"a": 10.72}, "sites": [["Au", "8a", 0.125, 0.125, 0.125], ["Mn", "16d", 0.5, 0.5, 0.5], ["Se", "32e", 0.2619, 0.2619, 0.2619]], "relaxed_in": "r²SCAN", "before_relaxation": {"source": "a guess, made by putting other elements into a structure that a learned potential had relaxed, and scaling its cell", "space_group": "Fd-3m", "origin_choice": 2, "cell": {"a": 10.697}, "sites": [["Au", "8a", 0.125, 0.125, 0.125], ["Mn", "16d", 0.5, 0.5, 0.5], ["Se", "32e", 0.2637, 0.2637, 0.2637]]}}, "notes_on_the_results": {"notes": ["Through its 4 Se, Au shares corners with 12 Mn. Through its 6 Se, Mn shares edges with 6 Mn, and corners with 6 Au.", "The formation energy is relative to antiferromagnetic δ-Mn (lower in r²SCAN than its usual form), fcc Au and trigonal Se.", "The MnSe₂ in the mixture lies 46 meV per atom below a measured form, which is in space group Pa-3 (COD 1010097).", "The MnSe in the mixture lies 40 meV per atom below its usual form, which is in space group Fm-3m (COD 1541251).", "The Mn ions lie on a symmetry axis and, by a rough count from the net moment, may have their d level partly filled, and no run started from a Jahn–Teller distortion that alternates from ion to ion. So r²SCAN could have missed a gap that needs such a distortion, or an order of the orbitals or charges."]}, "run_times": {"relaxation_and_ground_state": ["The learned potential PET-OMat, first guess at the structure, which DFT may not use (14 atoms): 9 s on 4 vCPUs (Intel Xeon).", "r²SCAN single point, 2 runs (14 atoms, spin-polarised): 14 s (6×6×6 k-mesh, light settings) and 16 s (3×3×3 k-mesh) on 4 vCPUs.", "r²SCAN single point, 6 runs (spin-polarised): from 14 s (14 atoms, 6×6×6 k-mesh, light settings) to 59 s (28 atoms, 108 k-points, light settings) on 16 vCPUs (Intel Xeon), summing to 3.7 min.", "r²SCAN relaxation, 2 runs (14 atoms, 5×5×5 k-mesh, spin-polarised): 13 s (5 steps) and 37 s (7 steps) on 16 vCPUs (Intel Xeon).", "r²SCAN single point with band energies, 3 runs (14 atoms, 7×7×7 k-mesh, spin-polarised): from 12 s (bands at 2 k-points) to 29 s (bands at 47 k-points) on 16 vCPUs (Intel Xeon), summing to 55 s.", "r²SCAN single point with density of states (14 atoms, 4×4×4 k-mesh, 8×8×8 k-mesh for the density of states, spin-polarised): 10 s on 16 vCPUs (AMD EPYC).", "r²SCAN+SOC single point with density of states (14 atoms, 4×4×4 k-mesh, 8×8×8 k-mesh for the density of states): 40 s on 16 vCPUs (AMD EPYC).", "Together these used 1.7 vCPU-hours."]}}